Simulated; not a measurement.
{"formula": "Na2LiCaCl5", "space_group": "Cmc2_1", "property": "orbital make-up of the electronic states", "method": {"name": "r²SCAN+rVV10, with Löwdin's projections of the states", "program": "our DFT code", "known_error": "In our tests on 61 crystals, our DFT code and VASP agreed within 0.05 eV on a centre and 1 point on a share nine times in ten, but another choice of orbitals often changes a share by 10 to 60% of itself, and typically moves a centre by 0.1 eV, or by 0.3 for an early metal's d and 0.7 for a metal's p."}, "notes": ["Our DFT code projects the states on free atoms' orbitals, made orthogonal by Löwdin's method, and our own script averages over energy, so counts and shares are approximate.", "A shell's centre is the mean energy of the middle 80% of its filled states, over all its element's atoms, and its marks are the means around their 10% and 90% points. Its count includes its share of the bonds, so a formally empty shell has one too.", "Energies are from the valence-band top, and states are counted down to −17 eV. A shell may have gaps between its marks, so its centre is a mean and needn't be a level. Weight in a distant band can pull a mark far out, and the centre too.", "The shares of the highest filled and the lowest empty state are means over any states that are degenerate with them. Those within 0.3 eV can differ, since a flatter band nearby can outweigh that state.", "The empty d shell of Ca is projected on for the shares, and not for the counts.", "The d shell of Ca is wide enough to take in part of the neighbours' states, so its weight in the filled states can be too high.", "The remaining notes are on the crystal's structure and ground state.", "The gap of a halide in r²SCAN+rVV10 is typically 25 to 35% too narrow, by our tests."], "caution": "Some of these results are doubtful; see the notes after them.", "values": {"filled_shells": {"Cl 3p": {"electrons_per_atom": 5.8, "centre_eV": -1.06, "lower_mark_eV": -2.0, "upper_mark_eV": -0.3}}, "shares_within_0.3_eV_of_the_valence_band_top_percent": {"Cl 3p": 99, "the rest": 1}, "shares_within_0.3_eV_of_the_conduction_band_bottom_percent": {"Ca 3d": 10, "Cl 3p": 2, "the rest": 88}, "shares_of_the_highest_filled_state_percent": {"Cl 3p": 99, "the rest": 1}, "shares_of_the_lowest_empty_state_percent": {"Ca 3d": 2, "the rest": 98}}, "structure": {"cell": {"a": 3.946, "b": 16.55, "c": 12.736}, "sites": [["Na", "4a", 0, 0.0816, 0], ["Na", "4a", 0, 0.1242, 0.3297], ["Li", "4a", 0, 0.4468, 0.2268], ["Ca", "4a", 0, 0.2154, 0.6221], ["Cl", "4a", 0, 0.0534, 0.6284], ["Cl", "4a", 0, 0.2993, 0.267], ["Cl", "4a", 0, 0.2761, 0.9755], ["Cl", "4a", 0, 0.3746, 0.6542], ["Cl", "4a", 0, 0.4958, 0.8897]], "relaxed_in": "r²SCAN+rVV10", "starting_structure": "a calculated one from the Alexandria database"}, "ground_state": {"method": "r²SCAN+rVV10", "program": "our DFT code", "energy_above_hull_meV_per_atom": 49, "magnetic_order": "none"}, "notes_on_the_results": {"notes": ["The rest of the states lies in shells that aren't named, such as most elements' outer s, or in no orbital, as between the atoms. At the conduction-band bottom it is so large that the named shells are a poor description. Most metals' empty p shells aren't projected on, so their neighbours' counts and shares take in part of that weight.", "The remaining notes are on the crystal's structure and ground state.", "The crystal's relaxation moved far from the starting structure."]}, "run_times": {"this_property": ["Our DFT code, r²SCAN+rVV10 single point with density of states, 2 runs (18 atoms, 147 k-points, 1,125-point k-mesh for the density of states): 2.0 to 2.7 min each on 16 vCPUs (Intel Xeon).", "Of these, the runs added for the analysis of the shells (methods run: r²SCAN+rVV10) used 33 vCPU-minutes.", "Of these, the runs added for the analysis of the band edges (methods run: r²SCAN+rVV10) used 44 vCPU-minutes.", "A calculation may also rest on runs that weren't added for it."]}}